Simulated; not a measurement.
{"step": "SiClN(C(CH3)(NCH3))(CH3)* → Me-amd* + SiCl*", "abbreviations": {"Me-amd": "N,N'-dimethylacetamidinate, C4H9N2"}, "face": "CoSi₂(111)", "about": "Part of a network of reactions for the thermal atomic layer deposition of CoSi2 on itself. The slab was cut from the crystal at rev-vdW-DF2's lattice (a = 5.349 Å), and is 10.7 Å thick, with its lowest 50% of atoms held and Si outermost. In rev-vdW-DF2 it had the lowest surface energy of 18 endings of 9 low-index faces that aren't polar, each in its smallest cell, at chemical potentials midway between those of the film's equilibria with its two neighbouring solids. In rev-vdW-DF2's tests of this slab with Cl, CO and an adatom, a finer k-mesh than the energies' moved an energy of adsorption by up to 0.02 eV (1.6%), a wider cell (where the site was the same) by 0.01 eV (1.2%), and more held layers by 0.09 eV (7.5%), where the percentages are of those energies' mean size.", "method": "Plane-wave PAW DFT in our DFT code. rev-vdW-DF2 made the structures and vibrations, from starts that learned potentials proposed, and r²SCAN+rVV10, optB88-vdW and RPBE are single points on those structures. optB88-vdW is close kin to rev-vdW-DF2, so their agreement shows little, and RPBE has no dispersion, so it binds large fragments too weakly. A star marks what is adsorbed. Each fragment is alone in its cell on a clean face, where a film that grows is crowded and rough. Energies are electronic, with no zero-point energy unless they say so. The slab is Co36Si72, with its lowest 54 atoms held, in a cell of 1.12 nm² by 27.5 Å, with a dipole correction. Its k-mesh is 2×2 shifted for structures and 3×3 shifted for energies, which are extrapolated from a Gaussian smearing of 0.2 eV. Each energy had a search for lower electronic states. rev-vdW-DF2's also tested for a magnet, and the other methods have spin only where it found one. Wavenumbers are with the slab held still, so by the reduced mass the stretch of a bond to one of its atoms is too low, by up to about half where that atom is much the lighter. Reactants and products are each at their lowest found, and apart, from runs that aren't among those timed here. Atoms count as bonded within 1.22 times the sum of their covalent radii plus 0.1 Å, and hollows of different stacking aren't told apart.", "search": "The learned potential PET-MAD began 18 scans and 40 guesses with the bonds half made, and refined the lowest, which it also tried at 24 other places. Another learned potential climbed from 32 copies of the lowest tops. DFT tried 2 of the lowest paths, and a lower one may exist. Moves between sites and conformers are taken to be faster than the step. One calculator jumped between all these structures, which is the likely cause of any warning on its trajectory's energy.", "known_errors": ["Against 15 barriers of small molecules on Ru, Rh, Ir and NiAl, derived from measurements (three are those of functionals that match molecular beams, one of them RPBE), the mean absolute error was 0.41 eV (46% of the mean size) in rev-vdW-DF2, 0.50 (55%) in r²SCAN+rVV10, 0.35 (39%) in optB88-vdW and 0.16 (18%) in RPBE. On average rev-vdW-DF2 put the 7 from the gas 0.56 eV (77%) too low, the 5 splittings on the surface 0.29 eV (31%) too low and the 3 recombinations 0.28 eV (22%) too high. In rev-vdW-DF2, 29 differences between them of over 0.2 eV (0.87 on average) were 58% off, and 86% had the right sign. So rev-vdW-DF2 missed our pass mark (0.2 eV and 25%, with differences under 50% off and 85% right in sign). RPBE met it. Trends between faces are barely tested. No measured case had a halogen, a precursor or a large ligand, or was on Mo or a silicide.", "A random 162 steps were searched again on PET-MAD alone, about three times as hard and from another seed. In rev-vdW-DF2 its top was over 0.1 eV lower (about 14% of a typical barrier) in 24, and that much higher in 11. Only 10 of the lower ones were converged saddles that lead to the products, and those were at most 0.5 eV lower.", "As a test of the program alone, VASP made r²SCAN+rVV10 single points on the same structures for 1099 steps of smaller fragments without spin. Its barriers differed from our DFT code's by a mean 0.004 eV (0.6% of their mean size), and by at most 0.03."], "outcome": "The top is a saddle that was converged on DFT's forces, with a negative curvature along its mode. DFT relaxations from its two sides gave the structures before and after it. Those could stop at 0.05 eV/Å, so either may be a shelf and no true minimum.", "top_above_the_reactants_eV": {"rev-vdW-DF2": 1.14, "r²SCAN+rVV10": 1.22, "optB88-vdW": 1.18, "RPBE": 1.27, "range": "0.13 eV, 11% of their mean size (0.08 eV without RPBE)"}, "reaction_energy_eV": {"rev-vdW-DF2": 0.21, "r²SCAN+rVV10": -0.04, "optB88-vdW": 0.39, "RPBE": 0.01, "range": "0.43 eV, 265% of their mean size (0.43 eV without RPBE)", "signs": "differ"}, "rates": {"about": "By transition-state theory, at kT/h over the highest in free energy of the top and the two sides, with no tunnelling, diffusion or count of equivalent paths. Where two fragments meet, a constant is per site, and is to be multiplied by both coverages. The adsorbate's atoms vibrate harmonically on a rigid slab, with imaginary modes and those under 50 cm⁻¹ raised to that, which understates the entropy of what is loosely bound.", "°C": [200, 300, 400], "forward": {"rev-vdW-DF2_zero_point_change_to_the_top_eV": -0.03, "rev-vdW-DF2_prefactor_over_the_top_at_300_°C_per_s": "3.8e+12", "log10_rate_constant_per_s": {"rev-vdW-DF2": [0.8, 2.9, 4.3], "r²SCAN+rVV10": [-0.1, 2.1, 3.7], "optB88-vdW": [0.3, 2.4, 4.0], "RPBE": [-0.7, 1.7, 3.3], "range": [1.5, 1.2, 1.0], "range_without_RPBE": [0.9, 0.8, 0.6]}}, "backward": {"rev-vdW-DF2_zero_point_change_to_the_top_eV": -0.01, "rev-vdW-DF2_prefactor_over_the_top_at_300_°C_per_s": "3.2e+12", "log10_rate_constant_per_s": {"rev-vdW-DF2": [2.7, 4.4, 5.6], "r²SCAN+rVV10": [-0.9, 1.5, 3.1], "optB88-vdW": [4.1, 5.6, 6.6], "RPBE": [-0.9, 1.5, 3.1], "range": [5.0, 4.1, 3.5], "range_without_RPBE": [5.0, 4.1, 3.5]}}}, "in_rev-vdW-DF2": {"apart": {"SiClN(C(CH3)(NCH3))(CH3)*": "N to 1 Si; Si to 1 Co and 2 Si", "Me-amd*": "N to 1 Co; N to 1 Si", "SiCl*": "Si to 3 Co and 4 Si"}, "along_the_path": {"before": {"eV_against_the_top_on_the_structures_mesh": -0.27, "parting_N11–Si16_Å": 1.95, "bonded": "N to 1 Co; N to 1 Si; Si to 1 Co and 3 Si"}, "top": {"eV_against_the_top_on_the_structures_mesh": 0.0, "parting_N11–Si16_Å": 2.83, "bonded": "N to 1 Co; N to 1 Si; Si to 1 Co and 1 Si"}, "after": {"eV_against_the_top_on_the_structures_mesh": -0.2, "parting_N11–Si16_Å": 3.19, "bonded": "N to 1 Co and 1 Si; N to 1 Si; Si to 1 Co and 2 Si"}}, "at_the_top": {"bonds_to_the_slab_Å": {"N5–Co(s)": [2.03], "N11–Si(s)": [1.84], "Si16–Co(s)": [2.17], "Si16–Si(s)": [2.35]}, "own_bonds_Å": {"C1–N5": 1.47, "N5–C6": 1.32, "C6–C7": 1.5, "C6–N11": 1.35, "N11–C12": 1.47, "Si16–Cl17": 2.12}, "bader_charge_e": -0.57, "bader_charges_e": {"C1": 0.3, "N5": -1.11, "C6": 1.01, "C7": 0.02, "N11": -1.41, "C12": 0.32, "Si16": 0.8, "Cl17": -0.73}, "work_function_eV": {"clean": 5.15, "with_it": 3.94}, "d_band_centre_of_the_bonded_atoms_when_clean_eV": -1.26, "largest_move_of_a_slab_atom_Å": 0.36, "wavenumbers_cm-1": "8i 49 53 84 106 110 129 148 194 196 221 235 238 263 277 310 367 422 489 528 560 622 815 959 1005 1020 1074 1090 1111 1132 1156 1346 1367 1380 1408 1411 1426 1430 1442 1446 1459 1504 2919 2926 2951 2976 2997 3007 3023 3030 3094", "structure_Å": "C1 0.00 0.00 2.39; H2 -0.41 0.68 3.15; H3 0.73 -0.68 2.86; H4 0.55 0.61 1.66; N5 -1.08 -0.73 1.70; C6 -1.88 -1.45 2.47; C7 -1.66 -1.67 3.94; H8 -1.71 -2.74 4.17; H9 -2.44 -1.16 4.52; H10 -0.69 -1.30 4.27; N11 -2.99 -2.00 1.91; C12 -3.80 -2.97 2.67; H13 -3.27 -3.93 2.77; H14 -4.72 -3.16 2.11; H15 -4.07 -2.58 3.66; Si16 -5.09 -0.15 1.53; Cl17 -6.37 -0.62 3.15; Co(s) -1.29 -0.65 -0.32; Si(s) -3.19 -1.87 0.09; Co(s) -5.08 -0.74 -0.56; Si(s) -5.06 1.68 0.05"}}, "run_times": ["a search for a fragment's poses with the learned potential PET-MAD (125 atoms): 1,551 s on 16 vCPUs (AMD EPYC).", "a search for a step's saddles with the learned potential PET-MAD (125 atoms): 3,935 s on 16 vCPUs (Intel Xeon).", "rev-vdW-DF2 search for a saddle and its ends in our DFT code, with the learned potential PET-MAD choosing the steps, 2 runs (125 atoms): 235 to 3,000 s each on 16 vCPUs (AMD EPYC).", "rev-vdW-DF2 relaxation of a slab in our DFT code (108 atoms): 32 s on 16 vCPUs (AMD EPYC).", "rev-vdW-DF2 single point on a slab in our DFT code, with a search for lower electronic states, 3 runs (108 to 125 atoms): 19 to 257 s each on 16 vCPUs (AMD EPYC).", "r²SCAN+rVV10 single point on a slab in our DFT code, with a search for lower electronic states, 2 runs (108 to 125 atoms): 115 to 148 s each on 16 vCPUs (AMD EPYC).", "optB88-vdW single point on a slab in our DFT code, with a search for lower electronic states, 2 runs (108 to 125 atoms): 45 to 69 s each on 16 vCPUs (AMD EPYC).", "RPBE single point on a slab in our DFT code, with a search for lower electronic states, 2 runs (108 to 125 atoms): 34 to 64 s each on 16 vCPUs (AMD EPYC).", "searches for saddles and their ends with a learned potential, and not DFT (125 atoms): 38 s on one shared H100.", "rev-vdW-DF2 force constants of an adsorbate by finite differences in our DFT code, 3 runs (125 atoms): 412 to 2,606 s each on 16 vCPUs (AMD EPYC, Intel Xeon)."]}